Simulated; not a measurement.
{"formula": "CsNiRuBr6", "space_group": "P312", "property": "electric field gradients and quadrupole couplings", "method": {"name": "r²SCAN+U+rVV10 (U = 2.4 eV on Ni)", "program": "our DFT code", "known_error": "In our tests on 74 crystals, none a known magnet or with a U, 83 quadrupole couplings lay typically 10% from the measured ones, but small ones can be far off, and in four salts with nearly degenerate d orbitals Fe's Mössbauer splittings were mostly 1.6 to 3 times too large."}, "notes": ["The gradients are for atoms at rest. Vzz is the tensor's principal value of largest size. A coupling is the size of eQVzz/h, for the isotope's tabulated quadrupole moment Q (Stone, IAEA, INDC(NDS)-0833, 2021).", "The gradient at Ni is less sure than the known error says. In our repeats of gradients over 0.3 × 10²¹ V/m² that passed our other checks, our DFT code's and VASP's sizes differed by over a quarter at 17 of 48 sites of Ni and 12 of 44 of Ir, against 4% of all others.", "The remaining notes are on the crystal's structure and ground state.", "r²SCAN+U+rVV10 can choose the wrong magnetic order, or give one to a crystal that really has none."], "caution": "Some of these results are doubtful; see the notes after them.", "structure": {"cell": {"a": 6.507, "c": 8.192}, "sites": [["Cs", "1a", 0, 0, 0], ["Ni", "1d", "1/3", "2/3", 0.5], ["Ru", "1f", "2/3", "1/3", 0.5], ["Br", "6l", 0.3652, 0.0047, 0.3243]], "relaxed_in": "r²SCAN+U+rVV10 (U = 2.4 eV on Ni)", "starting_structure": "a calculated one from the Alexandria database"}, "values": {"sites": {"Cs": {"Vzz_1e21_V_per_m2": -7.92, "asymmetry": 0.02, "isotope": "133Cs", "quadrupole_coupling_size_MHz": 0.657, "highest_NQR_line_MHz": 0.141}, "Ni": {"Vzz_1e21_V_per_m2": 0.88, "asymmetry": 0.1, "isotope": "61Ni", "quadrupole_coupling_size_MHz": 3.47, "highest_NQR_line_MHz": 1.74}, "Ru": {"Vzz_1e21_V_per_m2": -18.1, "asymmetry": 0.43, "isotope": "101Ru", "quadrupole_coupling_size_MHz": 201, "highest_NQR_line_MHz": 58.3}, "Br": {"Vzz_1e21_V_per_m2": -28.7, "asymmetry": 0.85, "isotope": "79Br", "quadrupole_coupling_size_MHz": 214, "highest_NQR_line_MHz": 119}}}, "ground_state": {"method": "r²SCAN+U+rVV10", "program": "our DFT code", "energy_above_hull_meV_per_atom": 70, "magnetic_order": "antiferromagnetic"}, "notes_on_the_results": {"notes": ["By Löwdin's projections, Br's p orbital along the axis of Vzz holds 1.95 electrons, and the two across it 1.71 each on average. These counts move charge from anions to cations, so they compare only between sites with like neighbours, and to about 0.03 electron. In our tests such counts followed large changes of a gradient, but not always those of about 10%.", "The gradients are those of the magnetic state, whose order, uneven filling of the orbitals or slight distortion can give a site a gradient or an asymmetry that the structure's symmetry forbids. Where it makes a site's atoms differ, the largest is given. Vzz runs from −28.7 to +24.6 at Br. An NQR line leaves out the hyperfine field of that order, which would split it.", "Where the asymmetry is near 1, Vzz's sign and axis say little.", "The remaining notes are on the crystal's structure and ground state.", "In its magnetic order, a distortion strains the crystal by up to 0.4% and shifts atoms by up to 0.03 Å, which is averaged out in the structure that is given.", "The crystal has moments on Ru, which has no U, and in our tests on such compounds the gap in r²SCAN+U+rVV10 was typically a third of HSE06's.", "The ground state leaves out spin–orbit coupling, which is strong on Ru, and can change or remove the moments, and with them the order and any gap."]}, "run_times": {"this_property": ["Our DFT code, r²SCAN+U+rVV10 single point with electric field gradients (18 atoms, 72 k-points, spin-polarised): 2.1 min on 16 vCPUs (Intel Xeon).", "Our DFT code, r²SCAN+U+rVV10 single point (18 atoms, 72 k-points, spin-polarised): 2.6 min on 16 vCPUs (Intel Xeon).", "Together these used 75 vCPU-minutes."]}}